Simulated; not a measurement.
{"property": "capture of carriers at a defect's level", "host": "rock-salt MgO", "formula": "MgO", "space_group": "Fm-3m", "defect": "Hf on a site of Mg", "symbol": "Hf_Mg", "level": "(+2/+1)", "series": ["Capture at the levels of Hf_Mg in rock-salt MgO", "Capture at the (+2/+1) level of Hf_Mg in rock-salt MgO, alone and with a neighbouring defect", "Capture at the (+2/+1) level of defects on a site of Mg in rock-salt MgO", "Capture at the (+2/+1) level of Hf on a cation's site, in several hosts"], "method": "Every value is calculated by DFT, and not measured, in our plane-wave PAW DFT code. Each is under its method's name: the screened hybrid HSE06; DD-r²SCAN, which is r²SCAN with a share of 1/ε∞ = 0.333 of unscreened exact exchange; the middle-range hybrid HISS; or plain r²SCAN, whose gap is too narrow. The cell has 160 sites, on r²SCAN's lattice, with one mean-value k-point and smooth cutoffs centred on 510 eV (HSE06 and HISS) and 540 eV (DD-r²SCAN and r²SCAN). Each charge's start came from a search of many sites, shapes and spins in r²SCAN and HSE06. HSE06 relaxed those starts. To find two states that a downhill path joins, one charge's structure is then given the other charge and relaxed. Each method relaxed both states at those spins, and followed each along the line through the minima, with closed shells kept unpolarised. Lower electronic states were searched for at both minima's structures, and not at the other points. The points take a looser SCF tolerance than the default, which moved a test's energy by under 0.2 meV. Where the carrier leaves its orbital on the defect, the difference of the two curves is extended as a straight line. Levels have Kumagai and Oba's correction (Phys. Rev. B 89, 195205), and count from that method's own band edges. The ions beyond the cell are added, as a second vibration that a point charge displaces, to the relaxation energies, Huang–Rhys factors, light, barriers and cross-sections. Cross-sections follow Alkauskas, Yan and Van de Walle (Phys. Rev. B 90, 075202), on each method's anharmonic curves. All take HSE06's electron–phonon coupling with the bands within 26 meV of the edge, uncorrected for the cell's charge, and a point charge's Sommerfeld factor at HSE06's harmonic mean mass. That analysis is by our own code. There is no spin–orbit coupling, dispersion term, vibrational entropy or narrowing of the gap by vibrations.", "lab_check": {"result": "This kind missed most of the marks that were set before it was compared with measurements. Only its levels passed. The figures are HSE06's, mostly for Si, Ge and GaN, and no gate oxide or silicon nitride was checked.", "levels": "Passed in HSE06 and DD-r²SCAN, and missed in the other two. 55 of 57 were found, and missed by 0.13 eV on average (10% of the gap), and by up to 0.67. DD-r²SCAN's missed by 0.13, HISS's by 0.18 and r²SCAN's by 0.28. Differences within a host missed by 0.14 eV, which is 90% of their mean size, though those over 0.2 eV had the right sign in 93% of pairs. The only three in oxides (Ga₂O₃ and ZnO) were all about 0.4 eV too shallow (34 to 71% of their depth). HSE06's gaps of GaN and AlN are 8% too narrow, and the other hybrids' 5 to 16% too wide. Oxides' gaps may be further off.", "relaxation_energies": "Missed. 20 were too large by 0.17 eV on average (53% of the measured mean), as an offset and not a factor, and the other hybrids' were larger still. In GaN about 0.07 eV of that comes from how the measured ones are defined. Changes within a host were good to 28%, and those over 0.1 eV had the right sign in 96% of pairs. Ten phonon energies were 37% too low, largely as they leave out the ions beyond the cell.", "light": "Missed. All 16 energies were too low, by 0.45 eV on average (17%; DD-r²SCAN's missed by 12% and HISS's by 11%) and by up to 1.3 in ZnO, though changes over 0.2 eV within a host all had the right sign. Ten widths in GaN were within 11% on average, but their order was unreliable.", "cross_sections": "Missed badly. 30 of 44 got a value. The 16 that release under three times their relaxation energy were off by a median factor of 10, and by up to 10⁵. The other 14 were off by a median factor of about 6,000, and by up to 10¹⁰ or more, nearly all too low, as were all 7 at attractive centres.", "barriers": "Missed. The cross-sections' own had a value for only 11, which missed by 0.02 eV on average, or as much as their size. Of the 16 classical barriers on the curves, 8 were under 0.1 eV, and the rest were 0.12 to 2.3 eV. So a high barrier or a small cross-section here doesn't show that the real capture is slow."}, "known_error": "A random sample, of 69 levels of 25 defects, was repeated in HSE06 in a cell about twice as large, at one k-point. In gaps over 2 eV the levels moved by 0.3% of the gap on average, the relaxation energies by 1.5% of their mean and the barriers by 5% of theirs. In narrower gaps those were 1.3%, 7% and 27%, the last mostly in a few cases. Cross-sections typically moved under twofold, but at worst by over 10⁵ (in Ge). By the later, fuller set of those repeats, about one in nine distances between the minima, and one in seven Huang–Rhys factors, moved by 10% or more. Searching 26 crossings in all coordinates changed their barriers by about 20% of their mean, and lowered 5 by over 0.1 eV. In a small cell, VASP's HSE06 repeated 172 sums of the two relaxation energies to 0.3% of their mean in the wider gaps, and to 0.5% in the narrower. In one more it ended in another electronic state, and was 55% higher. A barrier that rests on an extended curve is rough. Searching 47 defects again, with three times the random moves, found a state that was over 0.1 eV lower at 5 of their 154 stable charges (3%), all in oxides.", "definitions": "Q is the mass-weighted distance along the straight line from the higher charge's minimum (x = 0) to the lower's (x = 1). A charge's relaxation energy is its energy at the other's structure above its own minimum. Its phonon energy is from the cell's curvature along Q about that minimum, and its Huang–Rhys factor counts the phonons in its relaxation. A barrier on the curves is the least classical energy at which the two states meet, with the carrier at its band's edge. Tunnelling or a crossing off the line can make a real activation energy far lower, and a repulsive centre's field adds to it. Marcus's is (released − λ)²/4λ, for the mean relaxation energy λ, where the two are within twofold. A capture is inverted if it releases more than the final charge's relaxation energy. Light's energies are vertical ones, between the level and that band's edge. They're given where they lie in the gap and both charges keep the carrier on the defect, and don't show that it glows. A width is at half height, for a Gaussian. It takes one vibration along the line for all those in the cell, and so is narrower than they would give wherever soft and stiff ones both take part. A cross-section is for direct capture by many phonons alone, into one final structure, and is the coefficient over √(3kT/m), with the density-of-states mass. It leaves out capture through excited or hydrogen-like states, other vibrations, Auger capture and light, so a real one can be far larger. The carrier is taken to be in its band, though many oxides trap holes by themselves. A host's atom between the sites, with an empty site beside it, has sometimes just swung aside by about 1 Å, with its bonds whole. A small v is a vacancy.", "notes_with_values_in_HSE06_unless_they_name_another_method": ["Some of these results are doubtful; see the notes after them."], "band_gap_eV": {"HSE06": 6.54, "DD-r²SCAN": 8.62, "HISS": 7.81, "r²SCAN": 5.69}, "level_above_valence_band_eV": {"HSE06": 5.56, "DD-r²SCAN": 6.63, "HISS": 6.19, "r²SCAN": 4.79}, "distance_between_the_minima_u½Å": {"HSE06": 1.12, "DD-r²SCAN": 1.14, "HISS": 1.13, "r²SCAN": 1.12}, "longest_move_of_an_atom_Å": {"HSE06": 0.11, "DD-r²SCAN": 0.11, "HISS": 0.11, "r²SCAN": 0.11}, "part_of_each_relaxation_energy_from_ions_beyond_the_cell_eV": 0.42, "states": [{"charge": 2, "net_spin_μB": 0, "structure_in_HSE06": "One Hf lies on a 6-fold site of Mg, with 6 O at 2.07 Å.", "relaxation_energy_eV": {"HSE06": 1.3, "DD-r²SCAN": 1.37, "HISS": 1.36, "r²SCAN": 1.28}, "phonon_energy_meV": {"HSE06": 78, "DD-r²SCAN": 80, "HISS": 81, "r²SCAN": 78}, "Huang_Rhys_factor": {"HSE06": 16.0, "DD-r²SCAN": 17.0, "HISS": 16.0, "r²SCAN": 16.0}}, {"charge": 1, "net_spin_μB": 1, "structure_in_HSE06": "One Hf lies on a 6-fold site of Mg, with 6 O at 2.09 to 2.18 Å.", "relaxation_is_a_rough_one_from_an_extended_curve_in": "HSE06 and r²SCAN", "relaxation_energy_eV": {"HSE06": 1.29, "DD-r²SCAN": 1.37, "HISS": 1.36, "r²SCAN": 1.27}, "phonon_energy_meV": {"HSE06": 76, "DD-r²SCAN": 78, "HISS": 78, "r²SCAN": 75}, "Huang_Rhys_factor": {"HSE06": 16.0, "DD-r²SCAN": 17.0, "HISS": 17.0, "r²SCAN": 16.0}}], "electron_capture": {"reaction": "Hf_Mg(+2) + e⁻ → Hf_Mg(+1)", "centre": "attractive", "energy_released_eV": {"HSE06": 0.98, "DD-r²SCAN": 1.99, "HISS": 1.62, "r²SCAN": 0.9}, "barrier_rests_on_an_extended_curve_in": "HSE06, DD-r²SCAN, HISS and r²SCAN", "barrier_on_the_curves_eV": {"HSE06": 0.02, "DD-r²SCAN": 0.07, "HISS": 0.01, "r²SCAN": 0.03}, "Marcus's_barrier_eV": {"HSE06": 0.02, "DD-r²SCAN": 0.07, "HISS": 0.01, "r²SCAN": 0.03}, "emitted_light_eV": {"DD-r²SCAN": 0.62, "HISS": 0.25}, "absorbed_light_that_frees_the_carrier_eV": {"HSE06": 2.28, "DD-r²SCAN": 3.36, "HISS": 2.98, "r²SCAN": 2.18}, "doubts_on_the_cross_section": "The coupling along the line is very weak, as it is where symmetry forbids it, so other vibrations, or a band just past the edge, may carry the capture. An attractive centre often captures much faster through its hydrogen-like states.", "direct_multiphonon_cross_section_at_300_K_cm²": {"HSE06": 6.7e-17, "DD-r²SCAN": 3.8e-17, "HISS": 1e-16, "r²SCAN": 5.2e-17}, "its_range_among_the_hybrids_in_decades": 0.4, "in_HSE06": {"coupling_eV_per_u½Å": 0.0024, "coupling_taken_at": "Hf_Mg(+1)", "Sommerfeld_factor_at_300_K": 20.0, "coefficient_at_300_K_cm³_per_s": 1.3e-09, "cross_section_cm²": {"150 K": 1.4e-16, "450 K": 4.3e-17}, "its_activation_energy_near_300_K_eV": -0.03}}, "hole_capture": {"reaction": "Hf_Mg(+1) + h⁺ → Hf_Mg(+2)", "centre": "repulsive", "energy_released_eV": {"HSE06": 5.56, "DD-r²SCAN": 6.63, "HISS": 6.19, "r²SCAN": 4.79}, "barrier_on_the_curves_eV": {"HSE06": "over 2.5", "DD-r²SCAN": "over 2.5", "HISS": "over 2.5", "r²SCAN": "over 2.5"}, "Marcus's_barrier_eV": {"HSE06": "over 2.5", "DD-r²SCAN": "over 2.5", "HISS": "over 2.5", "r²SCAN": 2.43}, "emitted_light_eV": {"HSE06": 4.26, "DD-r²SCAN": 5.26, "HISS": 4.83, "r²SCAN": 3.52}, "its_width_at_0_K_eV": {"HSE06": 0.75, "DD-r²SCAN": 0.78, "HISS": 0.78, "r²SCAN": 0.74}, "absorbed_light_that_frees_the_carrier_eV": {"DD-r²SCAN": 8.0, "HISS": 7.56}, "doubts_on_the_cross_section": "In HSE06 the capture releases over three times its relaxation energy, where one vibration gives far too little, and other routes usually take over. The coupling along the line is very weak, as it is where symmetry forbids it, so other vibrations, or a band just past the edge, may carry the capture.", "direct_multiphonon_cross_section_at_300_K_cm²": {"HSE06": "under 1e-24", "DD-r²SCAN": "under 1e-24", "HISS": "under 1e-24", "r²SCAN": "under 1e-24"}, "in_HSE06": {"coupling_eV_per_u½Å": 0.0001, "coupling_taken_at": "Hf_Mg(+1)", "Sommerfeld_factor_at_300_K": 0.0013}}, "agreement_between_methods": {"the_level_lies": {"in the gap's upper half": "HSE06, DD-r²SCAN, HISS and r²SCAN"}, "the_lower_barrier_on_the_curves_is": {"the electron's": "HSE06, DD-r²SCAN, HISS and r²SCAN"}, "the_electron's_capture_is": {"not inverted": "HSE06 and r²SCAN", "inverted": "DD-r²SCAN and HISS"}, "the_hole's_capture_is": {"inverted": "HSE06, DD-r²SCAN, HISS and r²SCAN"}, "range_of_λ_among_the_hybrids_as_percent_of_its_mean": 5}, "atoms_in_HSE06": {"orbital_that_takes_the_carrier": "By Löwdin's projections at x = 0.5 and one k-point, which can make like atoms differ, it has 79% on Hf1 (mostly d), and 0% on the half of the atoms that is furthest from the defect.", "bonds_and_near_distances_that_change_most_Å_from_+2_to_+1": ["Mg1–O2 2.177 → 2.061", "O1–Mg2 2.177 → 2.061", "Mg3–O3 2.177 → 2.061", "Mg4–O4 2.177 → 2.061", "O2–Hf1 2.072 → 2.179", "O1–Hf1 2.072 → 2.178"], "columns": "atom | place at x = 0, in Å from the defect's middle | move to x = 1, in Å | moments at x = 0 and 1, in μB | Bader charges likewise", "nearest_atoms": ["Hf1 | 0.00 0.00 0.00 | 0.00 0.00 0.00 | 0.00 0.65 | 2.67 2.12", "O1 | 2.07 0.00 0.00 | 0.11 0.00 0.00 | 0.00 0.05 | -1.62 -1.68", "O2 | 0.00 0.00 -2.07 | 0.00 0.00 -0.11 | 0.00 0.05 | -1.62 -1.68", "O3 | -2.07 0.00 0.00 | -0.11 0.00 0.00 | 0.00 0.05 | -1.62 -1.68", "O4 | 0.00 0.00 2.07 | 0.00 0.00 0.11 | 0.00 0.05 | -1.62 -1.68", "O5 | 0.00 2.07 0.00 | 0.00 0.02 0.00 | 0.00 0.00 | -1.62 -1.65", "O6 | 0.00 -2.07 0.00 | 0.00 -0.02 0.00 | 0.00 0.00 | -1.62 -1.64", "Mg1 | 0.00 0.00 -4.25 | 0.00 0.00 0.01 | 0.00 0.00 | 1.74 1.74", "Mg2 | 4.25 0.00 0.00 | -0.01 0.00 0.00 | 0.00 0.00 | 1.74 1.74", "Mg3 | -4.25 0.00 0.00 | 0.01 0.00 0.00 | 0.00 0.00 | 1.74 1.74", "Mg4 | 0.00 0.00 4.25 | 0.00 0.00 -0.01 | 0.00 0.00 | 1.74 1.74"]}, "curves_in_HSE06": {"columns": "x | Q in u½Å | the cell's energy in eV above its own minimum, of Hf_Mg(+2) | of Hf_Mg(+1). Brackets mark a point that the curve leaves out, as one charge's electrons are changing their state there or before it, and a dash one that wasn't obtained.", "points": ["-1.59 | -1.78 | 2.616 | –", "-1.19 | -1.33 | 1.413 | –", "-0.79 | -0.89 | 0.611 | –", "-0.39 | -0.44 | 0.147 | (0.951)", "0.00 | 0.00 | 0.000 | (0.757)", "0.25 | 0.28 | 0.057 | 0.492", "0.50 | 0.56 | 0.225 | 0.218", "0.75 | 0.84 | 0.500 | 0.054", "1.00 | 1.12 | 0.879 | 0.000", "1.40 | 1.57 | 1.697 | 0.138", "1.84 | 2.06 | 2.869 | 0.599", "2.28 | 2.56 | 4.366 | 1.402", "2.74 | 3.07 | 6.257 | 2.605"]}, "host_crystal": {"primitive_cell_Å": ["2.1019 -2.1019 0.0000", "-2.1019 0.0000 -2.1019", "2.1019 2.1019 0.0000"], "supercell_matrix": [[1, 4, 5], [-1, -2, 3], [3, -2, -1]], "nearest_image_Å": 12.6, "means_over_directions_in_r²SCAN": {"optical_permittivity": 3.01, "static_permittivity": 9.8, "mean_longitudinal_optical_phonon_meV": 89}, "masses_of_one_band_and_valley_in_HSE06": {"electron": {"density_of_states": 0.36, "harmonic_mean": 0.36}, "hole": {"density_of_states": 2.3, "harmonic_mean": 0.86}}}, "notes_on_the_results": {"notes_with_values_in_HSE06_unless_they_name_another_method": ["In DD-r²SCAN and HISS the carrier changes its orbital on the defect between the minima. The curves keep to one orbital, so barriers beyond that change are less sure."]}, "run_times": ["HSE06 relaxation and search for lower electronic states in our DFT code, 3 runs (160 atoms): 19 to 36 s each on one H100.", "HSE06 in our DFT code: both charges' relaxations, the points of both curves, and the searches for lower electronic states (160 atoms): 189 s on one H100.", "HSE06 relaxation of the perfect supercell, and band edges in the primitive cell, in our DFT code (160 atoms): 14 s on one H200.", "HSE06 electron–phonon couplings with the band edges in our DFT code (160 atoms): 87 s on one H100.", "DD-r²SCAN in our DFT code: both charges' relaxations, the points of both curves, and the searches for lower electronic states (160 atoms): 342 s on one H100.", "DD-r²SCAN relaxation of the perfect supercell, and band edges in the primitive cell, in our DFT code (160 atoms): 20 s on one H200.", "HISS in our DFT code: both charges' relaxations, the points of both curves, and the searches for lower electronic states (160 atoms): 305 s on one H100.", "HISS relaxation of the perfect supercell, and band edges in the primitive cell, in our DFT code (160 atoms): 35 s on one H200.", "r²SCAN in our DFT code: both charges' relaxations, the points of both curves, and the searches for lower electronic states (160 atoms): 933 s on 32 vCPUs (AMD EPYC 9755).", "r²SCAN relaxation of the perfect supercell, and band edges in the primitive cell, in our DFT code (160 atoms): 13 s on 32 vCPUs (AMD EPYC)."]}